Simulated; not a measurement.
{"formula": "Mg3HgS4", "space_group": "Pmn2_1", "property": "large polarons", "method": {"name": "r²SCAN, by Fröhlich's model and Feynman's solution of it, from the band masses, the Born charges and the vibrations at Γ", "program": "dft", "known_error": "In our tests on six simple semiconductors and halides, the electrons' coupling lay within 20% of the value that follows from measurements in five (listed by Devreese, arXiv:cond-mat/0004497) and was half of it in CuCl (whose measured phonon we took from memory), and holes, edges of d or f bands and compounds of Pb, Bi or Po weren't tested."}, "notes": ["Spin–orbit coupling is left out. Where an edge is made of the levels of Hg, other than s levels, it can change that carrier's mass severalfold, and the other values change with the mass.", "Masses are in electron masses, at the polar phonons' energy from each band edge, and α is the Fröhlich coupling. The model leaves out short-range forces, which can trap a carrier whatever its α.", "The remaining notes are on the crystal's structure and ground state.", "The gap in r²SCAN is typically 20 to 30% too narrow, by our tests."], "structure": {"cell": {"a": 8.114, "b": 7.025, "c": 6.585}, "sites": [["Mg", "2a", 0, 0.1684, 0], ["Mg", "4b", 0.2501, 0.6662, 0.0005], ["Hg", "2a", 0, 0.8333, 0.4975], ["S", "2a", 0, 0.1791, 0.6277], ["S", "2a", 0, 0.8351, 0.1064], ["S", "4b", 0.2413, 0.3389, 0.1282]], "relaxed_in": "r²SCAN", "starting_structure": "a calculated one from the Alexandria database"}, "values": {"electron_frohlich_coupling": 1.12, "electron_polaron_binding_meV": 41, "electron_polaron_mass_m_e": 0.37, "hole_frohlich_coupling": 2.58, "hole_polaron_binding_meV": 97, "hole_polaron_mass_m_e": 3.0, "mean_longitudinal_polar_phonon_meV": 36}, "ground_state": {"method": "r²SCAN", "program": "dft", "energy_above_hull_meV_per_atom": 29, "magnetic_order": "none"}, "notes_on_the_results": {"notes": ["ε∞ is 4.52 and ε₀ is 8.31, and 1/ε∞ − 1/ε₀, as a mean over directions, is 0.101. The longitudinal polar modes that screen most lie between 10 and 51 meV. One mean stands for them only roughly.", "Electrons, at Γ: the conductivity mass is 0.30, and α uses ⟨√m⟩² = 0.30. Summed over the polar modes, α is 1.12, and with a mean phonon of 36 meV the length √(ħ/2mω) is 18.7 Å. The polaron is bound by 41.3 meV, and its mass is 0.37.", "Holes, at Γ: the conductivity mass is 1.6, and α uses ⟨√m⟩² = 1.6, over 2 bands. Summed over the polar modes, α is 2.58, and with a mean phonon of 36 meV the length √(ħ/2mω) is 8.1 Å. The polaron is bound by 97.5 meV, and its mass is 3.0. With the band's anisotropy, the coupling adds to the polaron's mass, to first order, as α = 3.24 would in a round band. The bands' mixing, which is left out, would make the polaron heavier. By direction and band, the masses run from about 0.36 to 3.8 or more, so one mass stands for them only roughly. The band is no ellipsoid, and by a rough estimate its warping could change the polaron's mass by a tenth to a fifth.", "Each band within 0.12 eV of an edge is calculated out to 0.4 Å⁻¹ from it, and interpolated smoothly between the calculated directions. The conductivity mass is from the carriers' mean squared speed in those bands, by Boltzmann's weights. Their kT is set to two fifths of the phonons' energy, so that a parabolic band's current would be carried at that energy.", "For the coupling and the range of masses, a band is taken as a parabola in each direction, which understates α and the polaron's mass where it flattens further out. Where it doesn't reach the phonons' energy, the parabola is fitted where it comes nearest to that, and is rough. In the coupling, a split-off band counts by its Boltzmann factor at 300 K, or is left out if it's over 0.04 eV away and flat in some direction. A polaron's mass is the conductivity mass times the factor that Feynman's whole solution gives for the ellipsoid that best fits its band."]}, "run_times": {"this_property": ["r²SCAN DFPT Γ-point phonons, permittivity and Born charges with their ground state (16 atoms, 48 k-points, further k-points of its own for the field's response): 66 s on 16 vCPUs (AMD EPYC).", "r²SCAN single point with band energies (16 atoms, 36 k-points, bands at 56 k-points): 22 s on 16 vCPUs (AMD EPYC).", "Together these used 23 vCPU-minutes."]}}